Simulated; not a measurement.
{"formula": "SrIr3Al2", "space_group": "P6/mmm", "property": "optical response and colour of a metal", "method": {"name": "r²SCAN", "program": "dft", "known_error": "In our tests on 21 metals, its reflectance near 633 nm missed the measured one by 4 percentage points in the median, but by 19 to 28 in copper, TiN and AuAl₂, and in an earlier test by 38 in VN."}, "notes": ["The spectrum is that of independent particles, without local fields or spin–orbit coupling. The free electrons' damping isn't calculated, but taken as 0.1 eV. The transitions between bands are smeared by 0.1 eV, and their lifetimes, which would smooth peaks and dips, are left out.", "A reflectance is a flat surface's at normal incidence, and the colour is that of its mirror reflection in daylight. They and ε are means over polarisations. The film is free-standing and has that mean ε, and the sunlight is AM1.5G. The sphere is far smaller than the wavelength, and a value for a range is a mean over photon energy.", "The lowest plasmon is taken as the first energy at which ε₁ rises through zero with an ε₂ under 2, or under 5 if that zero is sharp. The strongest peak of energy loss can lie far higher. Over 8 eV ε₁ often grazes zero, so the plasmon can be many eV wide, and another zero could have counted. Its energy hasn't been tested against measurement."], "structure": {"cell": {"a": 5.648, "c": 3.826}, "sites": [["Sr", "1a", 0, 0, 0], ["Ir", "3g", 0.5, 0, 0.5], ["Al", "2c", "1/3", "2/3", 0]], "relaxed_in": "r²SCAN", "starting_structure": "a calculated one from the Alexandria database"}, "values": {"unscreened_plasma_energy_of_free_electrons_eV": 5.45, "least_unscreened_plasma_energy_over_polarisations_eV": 3.52, "polarisation_of_plasmon_and_onset": "along c", "lowest_plasmon_eV": 16.52, "interband_onset_eV": null, "reflectance_percent": {"450 nm": 53, "550 nm": 62, "633 nm": 72, "650 nm": 74}, "permittivity_at_633_nm": {"ε1": -14, "ε2": 12}, "interband_ε2": {"0.5 eV": 26, "0.75 eV": 37, "1 eV": 58, "1.25 eV": 41, "1.5 eV": 28, "2 eV": 11, "3 eV": 7.3, "5 eV": 4.5}, "plasmonic_quality_−ε1/ε2_at_633_nm": 1.2, "colour_CIELAB": {"L*": 84, "a*": 3, "b*": 10, "C*": 11}, "sunlight_absorbed_by_an_opaque_piece_percent": 31, "daylight_through_a_10_nm_film_percent": 37, "width_of_hyperbolic_range_eV": 0.0, "absorption_of_a_small_sphere_in_water_um2_per_um3": {"400 to 700 nm": 25, "700 to 1350 nm": 3.3}, "mean_interband_ε2_from_800_to_2500_nm": 40}, "ground_state": {"method": "r²SCAN", "program": "dft", "energy_above_hull_meV_per_atom": 106, "magnetic_order": "none"}, "notes_on_the_results": {"notes": ["The free electrons' plasma energy is 5.45 eV (3.5 across c and 8.0 along c). The plasmon is given for light polarised along c, where the crystal conducts best. That polarisation's ε₁ first rises through zero at 4.79 eV, but with an ε₂ of 4.1 that is too damped to count as a plasmon. With such a loss a zero counts only if its width is under a fifth of its energy, and this one's width is 3.01 eV. The lowest zero that is sharp, or has little loss, is the plasmon at 16.52 eV.", "Up to 8 eV, the mean ε₂ of the transitions between bands has a local peak of 58 at 1.0 eV. For light polarised along c, the ε₂ of the transitions between bands is already over 1 at 0.3 eV, the lowest energy that is looked at, so no onset is given. A clear window, in which it stays under 1 just above the plasmon, is looked for only where the plasmon lies under 5 eV.", "At 633 nm, by axis, ε is −10 + 10i across c and −23 + 15i along c. Depending on the polarisation, it reflects 68% across c and 81% along c, a contrast of 13 points.", "Between 0.5 and 5 eV, a small sphere of it in water absorbs with its most prominent peak at 4.20 eV, where its cross-section for each volume is 80 μm² per μm³ and ε is −2.1 + 4.3i for the polarisation that absorbs most. The sphere's plasmon needs ε₁ near −3.5 and a small ε₂.", "From 0.48 eV to 1.03 eV, ε₁ is negative for one polarisation and positive for another, and that is the widest of several such stretches. But to count as hyperbolic it has to be larger in size than ε₂ in both, and no such range is 0.05 eV wide. Within that stretch it comes nearest at 0.70 eV, where ε is 35 + 45i across c and −118 + 30i along c."]}, "run_times": {"this_property": ["r²SCAN single point with independent-particle optics (6 atoms, 704 k-points, 87 bands, k·p interpolation between the k-points): 68 s on 4 vCPUs (Intel Xeon)."]}}